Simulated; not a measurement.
{"formula": "Na2SrPuBr8", "space_group": "P2/m", "property": "refractive index and optical absorption", "method": {"name": "r²SCAN+rVV10 by independent particles, moved to HSE06's gap, without excitons, local fields, phonons or spin–orbit coupling", "program": "dft", "known_error": "We have no test on magnets, and in our tests on 54 other crystals with direct gaps over 1.2 eV, it missed the refractive index measured below the gap by 3% on average."}, "notes": ["Spin–orbit coupling, which is left out, splits a partly filled f shell, and may change the gap and this spectrum markedly.", "The onsets share the error of HSE06's gap. We have no test on such magnets, and in our tests on four magnetic dioxides of actinides HSE06 missed the measured gap by 0.3 eV on average.", "The remaining notes are on the crystal's structure and ground state.", "A partly filled 5f shell has several states in r²SCAN, and a calculation can end in one that is up to 0.1 eV per atom above the lowest, with another gap and another ranking of the magnetic orders.", "r²SCAN puts the filled 5f levels of plutonium too high and the empty ones too low, so the real gap may be much wider than r²SCAN's, as it was by 1.5 to 2 eV in our tests of three dioxides.", "r²SCAN+rVV10 can choose the wrong magnetic order, or give one to a crystal that really has none."], "caution": "Some of these results are doubtful; see the notes after them.", "values": {"refractive_index_at_long_wavelengths": 1.89, "electronic_permittivity": 3.57, "refractive_index_at_589_nm": 2.05, "refractive_index_at_589_nm_by_polarisation": {"at 43° from a": 2.02, "along b": 2.04, "at 45° from c": 2.09}, "birefringence_at_long_wavelengths": 0.046, "birefringence_at_589_nm": 0.078, "abbe_number": null, "onset_of_direct_absorption_at_1_per_μm_eV": 1.38, "onset_above_band_gap_eV": 0.06, "onset_of_direct_absorption_at_10_per_μm_eV": 3.84, "direct_absorption_at_589_nm_per_μm": 3.8, "efficiency_of_an_ideal_solar_cell_0.5_μm_thick_by_direct_absorption_percent": 26.2}, "structure": {"cell": {"a": 6.653, "b": 8.778, "c": 6.84, "beta": 91.88}, "sites": [["Na", "2i", 0, 0.2411, 0], ["Sr", "1g", 0.5, 0, 0.5], ["Pu", "1h", 0.5, 0.5, 0.5], ["Br", "2m", 0.2422, 0, 0.1465], ["Br", "2n", 0.2526, 0.5, 0.1699], ["Br", "4o", 0.2556, 0.2763, 0.6508]], "relaxed_in": "r²SCAN+rVV10", "starting_structure": "a calculated one from the Alexandria database"}, "ground_state": {"method": "r²SCAN+rVV10", "program": "dft", "energy_above_hull_meV_per_atom": 51, "magnetic_order": "antiferromagnetic", "kind_of_order_is_decided_in_this_method": false}, "notes_on_the_results": {"notes": ["Every transition is moved up by 0.87 eV, which makes the least direct gap 1.37 eV, as in HSE06. The band gap in HSE06 is 1.32 eV, and without phonons nothing is absorbed between the two.", "The transition across r²SCAN+rVV10's least direct gap is forbidden or nearly so: its Kane energy 2|p|²/m is under 0.01 eV. No transition at that point up to 3.0 eV higher has a mean Kane energy of 1 eV.", "Some polarisation reaches 1 per μm at 1.37 eV, and at 1.67 eV all of them do, a spread of 0.30 eV. The first polarisation lies at 30° from a and the last at 39° from c, 83° apart. In between, the strongest absorption falls back to 0.13 per μm, at 1.57 eV.", "Up to 8 eV, the mean ε₂, smoothed by 0.1 eV, has 6 peaks, of which the lowest in energy and the most prominent are 1.1 at 2.3 eV, 1.3 at 4.6 eV, 2.1 at 5.8 eV and 3.3 at 7.8 eV.", "Light of 589 nm lies above the direct gap, so the index there is the real part of a complex one, which we haven't tested and which can change fast with the wavelength. The mean index doesn't rise from 656 nm to 486, where it is 2.02 and 1.89, so it has no Abbe number.", "Sunlight (AM1.5G) offers 35.4 mA/cm² above the band gap of 1.32 eV, of which a film 500 nm thick on a mirror, with no reflection at its front, absorbs 28.0 by direct transitions. With only the radiative loss of a perfect absorber with that gap, a film's efficiency would be 26.2%. That is as uncertain as the absorption near the edge.", "The shift exceeds the gap that it corrects, so the strength of the absorption near the edge is uncertain. Where that absorption is strong, the index is uncertain too, even at long wavelengths. In a magnet one shift for all transitions is crude, and those within an ion's own shell, which colour many such crystals, are missing. With Pu, spin–orbit coupling could lower the edge by anything from almost nothing to about 1.2 eV, and no value from this spectrum is corrected for that. If p, d or f levels of Pu form a band edge, spin–orbit coupling mixes them, which can brighten a weak or forbidden transition, though not one that parity forbids, and can shrink the spread between polarisations. r²SCAN+rVV10 misplaces the f levels of Pu, so the transitions from or to them are unreliable.", "The remaining notes are on the crystal's structure and ground state.", "The ground state's moments on plutonium are the spins alone, without the orbital moments that spin–orbit coupling brings. The real moments on plutonium, and their order, may be quite different, or they may vanish.", "The magnetic order is undecided, since the orders that were compared may have ended in different structures or states.", "Against the structure on which the magnetic orders were first compared, the lowest one's relaxation strains the crystal by up to 2.0% and shifts atoms by up to 0.07 Å."]}, "run_times": {"this_property": ["HSE06 single point with band energies, 2 runs (24 atoms, 12 k-points, bands at 8 k-points, spin-polarised): 17 to 23 min each on 32 vCPUs (Intel Xeon).", "PBEsol+U single point, 2 runs (24 atoms, 6 k-points, spin-polarised): 61 s to 2.3 min each on 4 vCPUs (Intel Xeon).", "PBEsol+U search for the lowest filling of the orbitals (24 atoms, 6 k-points, spin-polarised, light settings): 9.0 min on 4 vCPUs (Intel Xeon).", "r²SCAN+rVV10 single point with independent-particle optics, 2 runs (24 atoms, 60 k-points, spin-polarised): 2.9 min (1 k-point for the optics, 66 empty bands) and 21 min (171 empty bands, k·p interpolation between the k-points) on 16 vCPUs.", "Together these used 29 vCPU-hours."]}}